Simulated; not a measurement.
{"formula": "Th2CBr3", "space_group": "C2/m", "property": "effective masses", "method": {"name": "r²SCAN+rVV10 without spin–orbit coupling or phonons, as the bare bands' conductivity masses, averaged over each edge's carriers at 300 K", "program": "The DFT code and BoltzTraP2 26.3.1", "known_error": "We have no test on the bands of thorium, whose masses depend strongly on the functional."}, "notes": ["A carrier's mass is the harmonic mean over directions.", "The distance to the next band is the least at one k-point, among the states within 0.1 eV of the edge.", "A density-of-states mass gives the effective density of states at 300 K, and can lie under the conductivity mass where a band isn't parabolic.", "Values are capped at 50 mₑ. A heavier mass is only rough, and the interpolation's noise can make it far too light.", "In reality an actinide's 5f bands are much changed by spin–orbit coupling and by correlation, which are left out, so the figures for any edge that is made of them are only a rough guide.", "Coordinates of k are in the reciprocal axes of the conventional cell."], "caution": "The crystal's structure or ground state is in some doubt; see the notes after the results.", "values": {"electron_mass_mₑ": 2.5, "electron_masses_by_direction_mₑ": {"at 19° from a": 1.7, "along b": 2.1, "at 19° from the normal to the ab plane": 7.4}, "electron_density_of_states_mass_mₑ": 2.2, "effective_density_of_conduction_states_at_300_K_per_cm3": 8.2e+19, "conduction_bottom_at": "zone-boundary point k = (0, 0, 0.5)", "distance_to_the_next_conduction_band_eV": 0.35, "hole_mass_mₑ": 1.7, "hole_masses_by_direction_mₑ": {"along b": 0.58, "along a": "over 50", "normal to the ab plane": "over 50"}, "hole_density_of_states_mass_mₑ": 6.1, "effective_density_of_valence_states_at_300_K_per_cm3": 3.8e+20, "valence_top_at": "zone-boundary point k = (0.5, 0.5, 0)", "distance_to_the_next_valence_band_eV": 1.91}, "structure": {"cell": {"a": 16.837, "b": 4.155, "c": 11.111, "beta": 119.08}, "sites": [["Th", "4i", 0.0826, 0, 0.4531], ["Th", "4i", 0.3692, 0, 0.2187], ["C", "4i", 0.0781, 0, 0.6635], ["Br", "4i", 0.1615, 0, 0.018], ["Br", "4i", 0.267, 0, 0.3821], ["Br", "4i", 0.4499, 0, 0.7743]], "relaxed_in": "r²SCAN+rVV10", "starting_structure": "a calculated one from the Alexandria database"}, "ground_state": {"method": "r²SCAN+rVV10", "program": "dft", "energy_above_hull_meV_per_atom": 4, "magnetic_order": "none"}, "notes_on_the_results": {"notes": ["Holes, whose edge lies at the zone-boundary point k = (0.5, 0.5, 0): 0.58 mₑ along b, 96 along a and 260 normal to the ab plane, with a harmonic mean of 1.72. Their density-of-states mass, with all bands and valleys, is 6.12 mₑ. At the edge's own wavevector, the next band lies 1.94 eV lower. Among the states within 0.1 eV of the edge, that vertical distance falls to about 1.91 eV.", "The remaining notes are on the crystal's structure and ground state.", "The crystal's strongest bonds, judged by their lengths, formed layers before its relaxation, and now form a three-dimensional network.", "In r²SCAN+rVV10, a gap as narrow as this crystal's is often half the real one, or less."]}, "run_times": {"this_property": ["r²SCAN+rVV10 single point with band energies, 5 runs (12 atoms, 81 k-points): from 14 s (bands at 58 k-points) to 39 s (bands at 320 k-points) on 16 vCPUs, summing to 2.0 min.", "r²SCAN+rVV10 single point with band energies (12 atoms, 81 k-points, bands at 1 k-point): 23 s on 4 vCPUs (Intel Xeon).", "BoltzTraP2, band interpolation and Boltzmann transport (12 atoms, 3 bands, 573 irreducible k-points): 6 s on 4 vCPUs (AMD EPYC).", "Together these used 34 vCPU-minutes."]}}